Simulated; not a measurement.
{"material": "4 layers of WS₂, stacked as AbA BcB CbC BcB", "series": ["4 layers of WS₂: the stacking changes"], "method": "Plane-wave PAW DFT in VASP, with static nuclei and a dipole correction, for a free-standing stack. It's relaxed in r²SCAN+rVV10 at 380 eV and 12×12 k-points, and again in each of rev-vdW-DF2, optB86b-vdW and LDA, on that method's own lattice. The lattice is the lone layer's. HSE06-D3(BJ) gives single points on the r²SCAN+rVV10 structures, at 350 eV and 6×6 k-points. Levels are generalised Kohn–Sham ones, on the mesh and the lines of symmetry, or for HSE06 on its mesh and at the main method's edges and valleys. Spin–orbit coupling is left out unless it's named, and starts with spin were tried in r²SCAN+rVV10. Each layer's type of structure is assumed, and it may never have been made in that form. The stacking is chosen, and keeps its threefold symmetry. It needn't be the lowest. The FFT grids are set by hand, so that compared runs share them, and VASP warns wherever one is under its accurate size.", "definitions": "A stacking's letters are its planes' sites from the bottom, with capitals for the anions and a space between layers. Two layers are parallel if the sites run the same way from the first plane of each to its second. The binding energy is against the layers alone on the same lattice, per area of one interface, and a spacing is between the facing planes of atoms. The potential's step is the electrostatic potential in the vacuum above less that below, and so is positive where the dipole points up. An electron's vacuum level is that much higher below than above. The polarisation is the dipole per area, which is ε₀ times the step. The moved electrons are those that cross the middle of a gap as the layers are put together.", "known_errors": ["Against measurements, r²SCAN+rVV10's mean absolute error, as a share of their mean, is 16% for the steps of BN's and four dichalcogenides' parallel stacks of 2 to 6 layers (chiefly Wang et al., arXiv:2108.07659, and Cao et al., arXiv:2407.20303; 14 values, mostly too low; 18% in changes between like cases, with 13 of 16 the right way; mark met); 0.3% for hexagonal layers' lattice constants, against their bulk crystals' (11 values, mostly too high; 2.2% in changes between like cases, with 53 of 53 the right way; mark met); 1.6% for the distances between layers' middles, against their bulk crystals' (13 values, mostly too high; 3.4% in changes between like cases, with 67 of 67 the right way; mark met). The marks are our own, and were set beforehand.", "r²SCAN+rVV10's steps are 10% off measured ones in bilayers and 20% in thicker stacks, for BN and dichalcogenides. It puts MoS₂'s above those of WS₂, MoSe₂ and WSe₂, where the one study of all four puts it lowest.", "The LDA has no long-range dispersion. Its binding energies in an early sample of bilayers differ from r²SCAN+rVV10's by 34% (144 cases, mostly below, and 50% at worst).", "Band edges and gaps weren't checked against measurements. These methods' gaps, HSE06's included, are usually under a free layer's quasiparticle gap."], "layers": [{"layer": "WS₂", "structure": "trigonal prismatic (H)", "r²SCAN+rVV10": {"own_lattice_constant_A": 3.173, "strain_percent": 0.0, "size_of_its_own_step_V": 0.0}}], "each_layer_against_the_one_below": ["parallel", "antiparallel", "antiparallel"], "lattice_constant_A": {"r²SCAN+rVV10": 3.173, "rev-vdW-DF2": 3.17, "optB86b-vdW": 3.168, "LDA": 3.131}, "binding_energy_meV_per_A2": {"r²SCAN+rVV10": 22.48, "LDA": 12.49}, "spacings_from_the_bottom_A": {"r²SCAN+rVV10": [3.127, 3.127, 3.134], "rev-vdW-DF2": [3.051, 3.055, 3.056], "optB86b-vdW": [3.066, 3.071, 3.074], "LDA": [2.939, 2.948, 2.946]}, "potential's_step_mV": {"r²SCAN+rVV10": -54.3, "rev-vdW-DF2": -61.1, "optB86b-vdW": -57.7, "LDA": -79.3, "HSE06-D3(BJ)": -48.6}, "methods_agree_on_its_sign": "yes", "polarisation_pC_per_m": {"r²SCAN+rVV10": -0.481, "rev-vdW-DF2": -0.541, "optB86b-vdW": -0.511, "LDA": -0.702, "HSE06-D3(BJ)": -0.43}, "rise_of_the_mean_potential_at_the_atoms_from_each_layer_to_the_next_mV": {"r²SCAN+rVV10": [-47.0, -0.6, -6.9], "rev-vdW-DF2": [-52.3, -0.8, -8.1], "rev-vdW-DF2 with spin–orbit coupling": [-51.8, -1.0, -8.1], "optB86b-vdW": [-49.8, -0.8, -7.2], "LDA": [-66.5, -1.1, -11.9], "HSE06": [-42.4, -0.5, -6.0]}, "electrons_moved_up_across_each_gap_1e12_per_cm2": {"r²SCAN+rVV10": [1.62, -0.02, 0.06]}, "gap_eV": {"r²SCAN+rVV10": 1.288, "rev-vdW-DF2": 1.111, "rev-vdW-DF2 with spin–orbit coupling": 1.029, "optB86b-vdW": 1.142, "LDA": 0.991, "HSE06": 1.718}, "valence_and_conduction_edges_against_the_vacuum_above_eV": {"r²SCAN+rVV10": [-5.362, -4.073], "rev-vdW-DF2": [-5.397, -4.286], "rev-vdW-DF2 with spin–orbit coupling": [-5.391, -4.362], "optB86b-vdW": [-5.366, -4.224], "LDA": [-5.323, -4.331], "HSE06": [-5.568, -3.85]}, "their_places": {"r²SCAN+rVV10": ["Γ, with 9%, 40%, 40% and 11% on the layers from the bottom", "0.53 of the way from Γ to K, with 15%, 32%, 37% and 15% on the layers from the bottom"], "rev-vdW-DF2 with spin–orbit coupling": ["Γ, with 9%, 40%, 41% and 10% on the layers from the bottom", "0.53 of the way from Γ to K, with 34%, 41%, 16% and 10% on the layers from the bottom"], "HSE06": ["Γ, with 10%, 40%, 40% and 10% on the layers from the bottom", "K, with 100%, 0%, 0% and 0% on the layers from the bottom"]}, "r²SCAN+rVV10_structure": {"cell_A": [[2.7482, -1.5867, 0.0], [2.7482, 1.5867, 0.0], [0.0, 0.0, 37.0]], "fractional_positions": {"S": "0.0000 0.0000 0.2040; 0.0000 0.0000 0.2886; 0.3333 0.3333 0.3731; 0.3333 0.3333 0.4577; 0.6667 0.6667 0.5422; 0.6667 0.6667 0.6268; 0.3333 0.3333 0.7115; 0.3333 0.3333 0.7961", "W": "0.3333 0.3333 0.2463; 0.6667 0.6667 0.4154; 0.3333 0.3333 0.5845; 0.6667 0.6667 0.7538"}}, "run_times": ["r²SCAN+rVV10 relaxation in VASP, 3 runs (3 atoms): 62 to 145 s each on 8 vCPUs (AMD EPYC).", "r²SCAN+rVV10 relaxation in VASP (12 atoms): 926 s on 16 vCPUs (AMD EPYC).", "r²SCAN+rVV10 single point and bands in VASP (12 atoms): 184 s on 32 vCPUs (AMD EPYC).", "rev-vdW-DF2 relaxation in VASP, 3 runs (3 to 12 atoms): 58 to 209 s each on 8 vCPUs (AMD EPYC).", "rev-vdW-DF2 single point and bands in VASP (12 atoms): 113 s on 16 vCPUs (AMD EPYC).", "rev-vdW-DF2 single point and bands with spin–orbit coupling in VASP (12 atoms): 582 s on 32 vCPUs (AMD EPYC).", "optB86b-vdW relaxation in VASP, 3 runs (3 to 12 atoms): 50 to 304 s each on 8 vCPUs (AMD EPYC).", "optB86b-vdW single point and bands in VASP (12 atoms): 238 s on 16 vCPUs (AMD EPYC).", "LDA relaxation in VASP, 3 runs (3 to 12 atoms): 27 to 406 s each on 8 vCPUs (AMD EPYC).", "LDA single point and bands in VASP (12 atoms): 149 s on 16 vCPUs (AMD EPYC).", "r²SCAN+rVV10 single points with spin in VASP (12 atoms): 806 s on 16 vCPUs (AMD EPYC).", "r²SCAN+rVV10 single points of the layers, together and alone, in VASP (12 atoms): 344 s on 16 vCPUs (Intel Xeon).", "HSE06-D3(BJ) single point in VASP (12 atoms): 1,465 s on 32 vCPUs (AMD EPYC)."]}